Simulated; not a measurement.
{"formula": "YCo2Sn2", "space_group": "P2_1/m", "property": "altermagnetism and spin splitting", "method": {"name": "r²SCAN", "program": "dft", "known_error": "Its classing of a given order agreed with a second analysis for all 137 antiferromagnets in our tests, so it is as sure as the calculated order and structure."}, "notes": ["The values leave out spin–orbit coupling.", "The remaining notes are on the crystal's structure and ground state.", "r²SCAN puts the magnetic metals Cr, Fe and Co too low in energy beside many of their compounds, so one that has been made can seem unstable, most of all where that element is among its competing phases.", "r²SCAN can give a metal moments that are too large, or that the real one lacks, and can choose the wrong order."], "values": {"is_altermagnet": false, "largest_spin_moment_within_a_sphere_μB": 1.63}, "structure": {"cell": {"a": 4.434, "b": 4.223, "c": 10.366, "beta": 95.54}, "sites": [["Y", "2e", 0.1977, 0.25, 0.2548], ["Co", "2e", 0.28, 0.25, 0.6348], ["Co", "2e", 0.8792, 0.25, 0.002], ["Sn", "2e", 0.3402, 0.25, 0.8747], ["Sn", "2e", 0.7506, 0.25, 0.5033]], "relaxed_in": "r²SCAN", "starting_structure": "a calculated one from the Alexandria database"}, "ground_state": {"method": "r²SCAN", "program": "dft", "energy_above_hull_meV_per_atom": 161, "magnetic_order": "antiferromagnetic"}, "notes_on_the_results": {"notes": ["In the calculated order, spins are parallel out to 2.37 Å, and opposed in all of the Co2–Co2 pairs at 3.97 Å and in half of the Co1–Co1 pairs at 4.14 Å. An element's sites are numbered as they come in the structure. The real crystal's pattern can be another.", "It isn't an altermagnet, since a translation takes one spin's atoms to the other's, which makes the two spins' bands the same at every k-point. None of the orders that were searched is one."]}}